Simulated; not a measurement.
{"formula": "HfTiAuIn", "space_group": "P4mm", "property": "plasma frequency and Fermi velocity", "method": {"name": "r²SCAN", "program": "The DFT code and BoltzTraP2 26.3.1", "known_error": "In our tests on 28 metals, its plasma frequencies missed the measured ones by 13% in the median and were mostly too high, most of all in the magnets Fe and FeSn, at 1.7 and 2.6 times the measured."}, "notes": ["BoltzTraP2 interpolated the bands from 252 irreducible k-points. The sums over the Fermi surface are at 300 K, without spin–orbit coupling. The plasma frequency is Drude's, unscreened. All electrons are taken to have one mean free path λ, which isn't calculated. Correlations that make electrons heavier are left out.", "These are the figures of the magnetic order that is given, and can change much with that order.", "The remaining notes are on the crystal's structure and ground state.", "r²SCAN can give a metal moments that are too large, or that the real one lacks, and can choose the wrong order."], "caution": "The crystal's structure or ground state is in some doubt; see the notes after the results.", "structure": {"cell": {"a": 3.037, "c": 8.303}, "sites": [["Hf", "1a", 0, 0, 0], ["Ti", "1a", 0, 0, 0.4687], ["Au", "1b", 0.5, 0.5, 0.2442], ["In", "1b", 0.5, 0.5, 0.7258]], "relaxed_in": "r²SCAN", "starting_structure": "a calculated one from the Alexandria database"}, "values": {"plasma_frequency_eV": 4.35, "rms_fermi_velocity_1e5_m_per_s": 4.48, "resistivity_times_mean_free_path_1e-16_ohm_m2": 12.3, "lowest_plasma_frequency_eV": 3.32, "highest_plasma_frequency_eV": 4.79, "resistivity_times_mean_free_path_along_best_axis_1e-16_ohm_m2": 10.2, "resistivity_times_mean_free_path_along_worst_axis_1e-16_ohm_m2": 21.3, "spin_polarisation_of_current_percent": 9}, "ground_state": {"method": "r²SCAN", "program": "dft", "energy_above_hull_meV_per_atom": 84, "magnetic_order": "ferromagnetic", "kind_of_order_is_decided_in_this_method": false}, "notes_on_the_results": {"notes": ["The plasma frequency is 4.79 eV in the ab plane and 3.32 along c, with a root mean square of 4.35.", "The resistivity times λ is 10.2 × 10⁻¹⁶ Ω m² in the ab plane and 21.3 along c, with a harmonic mean of 12.3.", "The mean plasma frequency is 3.22 eV for the majority spin and 2.93 eV for the minority spin, which add in squares. In these sums the two spins have 0.45 and 0.24 states per eV and atom, with root-mean-square velocities of 4.09 and 5.12 × 10⁵ m/s. With one relaxation time, the current's spin polarisation is 9%, in favour of the majority spin.", "The remaining notes are on the crystal's structure and ground state.", "The magnetic order is undecided, since the lowest states are too close to rank with confidence."]}, "run_times": {"this_property": ["r²SCAN single point with band energies, 3 runs (4 atoms, 3,072 k-points, spin-polarised): from 20 s (bands at 252 k-points) to 47 s (bands at 320 k-points) on 16 vCPUs, summing to 98 s.", "BoltzTraP2, band interpolation and Boltzmann transport, 2 runs (4 atoms, 8 bands): 11 s (105 irreducible k-points) and 12 s (252 irreducible k-points) on 4 vCPUs (Intel Xeon).", "Together these used 28 vCPU-minutes."]}}